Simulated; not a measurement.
{"formula": "Ca3PtIn5", "space_group": "P-62m", "property": "electric field gradients and quadrupole couplings", "method": {"name": "r²SCAN", "program": "dft", "known_error": "These runs use's own PAW data, which differ from the ground state's."}, "notes": ["The gradients are for atoms at rest. Vzz is the tensor's principal value of largest size. A coupling is the size of eQVzz/h, for the isotope's tabulated quadrupole moment Q (Stone, IAEA, INDC(NDS)-0833, 2021). A site's number counts its element's sites in the structure's order.", "Spin–orbit coupling is left out, which can move the gradients at and beside Pt and In. In our tests it moved some heavy elements' by next to nothing, and Bi's in Bi₂Se₃ by over half.", "At Ca, In1 and In2, a coarser mesh of k-points may change the gradient by up to a quarter, or by 0.04 × 10²¹ V/m² where it is small.", "We haven't compared a gradient at Pt with measurement, so the known error doesn't cover it."], "caution": "Some of these results are doubtful; see the notes after them.", "structure": {"cell": {"a": 7.974, "c": 4.111}, "sites": [["Ca", "3f", 0.3883, 0, 0], ["Pt", "1a", 0, 0, 0], ["In", "2d", "1/3", "2/3", 0.5], ["In", "3g", 0.7573, 0, 0.5]], "relaxed_in": "r²SCAN", "starting_structure": "a calculated one from the Alexandria database"}, "values": {"sites": {"Ca": {"Vzz_1e21_V_per_m2": 1.18, "asymmetry": 0.23, "isotope": "43Ca", "quadrupole_coupling_size_MHz": 1.16, "highest_NQR_line_MHz": 0.248}, "Pt": {"Vzz_1e21_V_per_m2": 14.5, "asymmetry": 0.0, "Vzz_axis": "along c"}, "In1": {"Vzz_1e21_V_per_m2": 3.25, "asymmetry": 0.0, "isotope": "115In", "quadrupole_coupling_size_MHz": 60.7, "highest_NQR_line_MHz": 10.1}, "In2": {"Vzz_1e21_V_per_m2": -3.18, "asymmetry": 0.13, "isotope": "115In", "quadrupole_coupling_size_MHz": 59.3, "highest_NQR_line_MHz": 9.88}}}, "ground_state": {"method": "r²SCAN", "program": "dft", "energy_above_hull_meV_per_atom": 44, "magnetic_order": "none"}, "notes_on_the_results": {"notes": ["At Pt, a coarser mesh of k-points changes the gradient by 9%.", "By Löwdin's projections in the DFT code, Pt's d orbitals hold 9.08 electrons, and dxy + dx²−y² − (dxz + dyz)/2 − dz² is +0.08, with z along the axis of Vzz. These counts move charge from anions to cations, so they compare only between sites with like neighbours, and to about 0.03 electron. A positive imbalance makes Vzz more positive, but uneven p orbitals, which aren't counted, often outweigh it.", "The gradient at Pt is what is left of large parts that cancel."]}, "run_times": {"this_property": ["r²SCAN single point with electric field gradients (9 atoms, 2,420 k-points): 2.5 min on 4 vCPUs (Intel Xeon).", "r²SCAN single point with electric field gradients on a coarser k-mesh as a check (9 atoms, 1,024 k-points): 25 s on 4 vCPUs (Intel Xeon).", "r²SCAN single point (9 atoms, 588 k-points): 38 s on 4 vCPUs (AMD EPYC).", "Together these used 14 vCPU-minutes."]}}